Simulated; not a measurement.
{"material": "amorphous SiO₂/largely crystalline HfO₂ with an oxide layer of 50% B and 50% Sc", "family": "dipole layers between amorphous silica and largely crystalline hafnia", "design": {"dopant": "B", "codopant": "Sc", "share": 50}, "added_cations_1e14_per_cm2": {"B": 3.63, "Sc": 3.63}, "method": "Learned potentials made this structure. NEP89 quenched the two films, and PET-MAD relaxed them, and then, with every mass set to 25 u, melted the middle of the stack at 5000 K, held it at 3200 K for 4.5 ps, cooled it to 1400 K in 9 ps and then to 100 K, and relaxed it. r²SCAN at 500 eV (PAW, Γ point, dipole correction) then relaxed it for up to 12 steps, towards 0.12 eV/Å. Atoms tagged 0 stayed where the potentials put them, and those tagged 2 moved as one body. The undoped stacks' and crystalline oxides' values were calculated beforehand in the DFT code, with the same PAW files. A threshold shift is the vacuum step of a blank, which is the same stack with a layer of HfO₂, less this stack's.", "check_against_measurements": "This method missed its check: for six elements, differences between mean shifts were 0.32 V off, where 0.25 was allowed and predicting no change gives 0.44. That supports a large change's direction, and not its size. The other quantities are unchecked. No measured shift was compared for B. Measured with Sc alone, in other stacks: −0.05 V for a whole film of its oxide, with fixed charge taken out (Adachi et al., ECS Transactions 11(4), 157, 2007).", "limits": "There is no silicon channel, gate metal or fixed charge, and the layer was put at the interface by hand. The potentials have no explicit long-range electrostatics. PET-MAD's energies favour large dipoles more than r²SCAN's do, so it probably exaggerates differences between layers. The slab's free faces can set its gap. The melt's height is fixed by an assumed volume for each oxide, which the added thickness mostly repeats.", "note": "This is one small glass. Its step scatters from glass to glass by 0.6 to 1.2 V, depending on the layer, so only the mean of many is a prediction. A state's shares are as the DFT code divides it among the atoms, and another division would give other shares.", "zero_of_the_shifts": "The blank only adds HfO₂ to HfO₂, which should shift nothing, yet its vacuum step lies 0.26 ± 0.05 V from that of the stack with no layer, for an unknown cause. So the zero of these shifts is unsure by about that much, and those from the blank were mostly more negative than the measured ones. This layer's mean shift is negative from the blank and positive from the stack with no layer, so the calculation doesn't show which way it moves a threshold.", "threshold_shift_of_all_cells_V": {"mean": -0.208, "standard_error": 0.075, "cells": 126, "mean_from_the_stack_with_no_layer": 0.061}, "r2SCAN": {"vacuum_step_hafnia_less_silica_eV": -2.217, "slab_gap_eV": 3.646, "highest_filled_state_shares": {"Si": 0.03, "O": 0.95, "Hf": 0.01, "Sc": 0.01, "B": 0.0}, "lowest_empty_state_shares": {"Si": 0.0, "O": 0.42, "Hf": 0.58, "Sc": 0.0, "B": 0.0}, "threshold_shift_V": 0.674, "largest_force_left_eV_per_angstrom": 0.095, "dopants": {"B": {"effective_coordination_number": 2.73, "oxygen_bond_angstrom": 1.341, "share_of_its_oxygens_on_Si": 0.36, "share_of_its_oxygens_on_Hf": 0.55}, "Sc": {"effective_coordination_number": 4.59, "oxygen_bond_angstrom": 2.069, "share_of_its_oxygens_on_Si": 0.2, "share_of_its_oxygens_on_Hf": 0.67}}, "Si_O_Si_bridges": 43, "oxygens_on_one_Si": 10, "O_O_bonds": 0}, "structure_from_the_learned_potentials": {"cell_angstrom": [10.5, 10.5, 29.0], "elements": "Si O Si Si Si O O O O Si O O Si O O O O O Si O O Si O O Si Si O Si O Si O O O O Si O O Si O Si O O O Si Si O Si Si Si O Si O O O Si O O O O O O O O Si O O O O O Si O O Hf O Hf O O O O O O Hf O O O Hf Hf O Hf O O Hf Hf Hf O O Hf O Hf O O Hf Hf Hf O Hf O O O Hf O O Hf Hf Hf O O O O O O Hf O O Hf O O O O O O O O O O Hf O O Hf Hf O O O O O O O O O Sc Sc O O O B O B B O O Sc Sc B O", "tags": "00001001110001000001110011011001110110111000011011000011100110111100100022121212221221212222211121112112212222112212212112211122222111111211111111111111111111111111", "positions_angstrom": [[8.664, 9.329, 6.41], [10.185, 8.838, 6.349], [7.684, 6.596, 6.263], [7.259, 2.282, 8.689], [5.899, 9.569, 11.574], [2.057, 10.131, 6.331], [5.978, 1.662, 7.895], [1.389, 1.034, 12.92], [5.706, 7.916, 11.801], [2.724, 2.363, 9.296], [9.453, 3.037, 5.416], [3.985, 9.291, 7.806], [4.941, 5.082, 6.436], [9.767, 10.014, 9.819], [10.035, 4.465, 7.666], [1.264, 8.725, 8.395], [8.048, 9.364, 7.93], [1.68, 3.224, 8.463], [7.469, 8.053, 8.73], [5.313, 10.456, 12.758], [3.74, 7.44, 10.026], [1.48, 9.877, 12.622], [6.226, 5.941, 5.92], [8.746, 0.332, 5.8], [5.227, 4.388, 9.4], [4.666, 6.795, 11.249], [8.416, 2.32, 7.574], [8.703, 0.392, 10.701], [4.053, 3.254, 9.651], [5.539, 1.998, 6.35], [4.389, 0.881, 6.079], [9.354, 5.683, 11.739], [0.003, 7.649, 10.539], [7.809, 1.421, 9.878], [3.386, 0.126, 7.121], [1.851, 2.008, 10.626], [0.605, 4.809, 10.128], [2.026, 5.938, 6.284], [7.527, 10.02, 11.424], [6.082, 6.58, 15.906], [6.694, 3.688, 9.274], [6.88, 1.986, 5.427], [7.811, 8.13, 5.662], [4.512, 8.522, 9.108], [0.859, 4.606, 8.58], [9.729, 1.37, 11.535], [0.717, 1.976, 11.78], [1.22, 8.806, 6.773], [0.317, 4.987, 11.691], [5.328, 5.445, 10.623], [9.922, 4.499, 6.036], [8.8, 5.603, 5.641], [1.813, 5.718, 7.885], [5.887, 7.891, 8.589], [9.111, 7.257, 11.309], [0.505, 3.494, 12.417], [7.613, 6.169, 15.611], [4.932, 5.23, 8.04], [3.539, 5.602, 5.818], [1.599, 9.652, 10.982], [5.989, 2.293, 14.843], [0.9, 5.006, 5.52], [5.071, 9.721, 10.148], [0.573, 9.018, 9.877], [7.972, 7.662, 10.222], [8.734, 7.938, 12.731], [4.967, 3.49, 6.126], [1.839, 7.519, 6.031], [2.734, 9.424, 13.463], [8.409, 1.913, 6.003], [7.998, 6.759, 7.878], [3.024, 1.074, 8.364], [6.274, 5.201, 22.058], [7.386, 3.451, 21.767], [4.494, 3.574, 15.71], [10.107, 10.449, 21.57], [3.948, 8.453, 19.151], [7.717, 1.702, 23.581], [2.289, 10.453, 18.745], [4.908, 1.699, 23.533], [10.106, 3.444, 21.566], [3.61, 10.448, 23.156], [0.544, 9.561, 17.524], [2.138, 10.448, 21.764], [7.388, 10.453, 21.768], [9.375, 9.048, 16.627], [1.023, 1.698, 22.047], [5.157, 5.373, 15.376], [1.024, 8.698, 22.049], [2.466, 8.699, 23.579], [2.465, 1.701, 23.573], [8.862, 3.448, 23.154], [1.024, 5.197, 22.048], [9.641, 3.864, 19.479], [8.817, 9.498, 19.406], [0.244, 4.87, 15.284], [6.275, 8.703, 22.056], [3.464, 2.047, 19.261], [1.972, 6.566, 18.989], [6.071, 5.092, 19.992], [4.858, 10.451, 21.573], [1.617, 6.444, 15.735], [8.554, 7.526, 19.768], [8.862, 10.451, 23.156], [7.719, 5.2, 23.584], [9.34, 5.755, 16.46], [10.16, 1.699, 23.526], [4.909, 5.2, 23.532], [2.136, 6.948, 21.766], [6.272, 1.702, 22.057], [5.8, 6.838, 17.535], [5.555, 8.05, 15.439], [3.611, 6.948, 23.158], [3.608, 3.448, 23.156], [4.228, 0.165, 19.548], [10.105, 6.947, 21.566], [4.908, 8.698, 23.529], [6.619, 8.253, 19.952], [2.465, 5.198, 23.578], [2.882, 7.458, 16.942], [0.514, 2.537, 18.715], [8.864, 6.949, 23.157], [7.718, 8.705, 23.583], [5.36, 3.298, 17.487], [4.867, 3.527, 19.34], [0.896, 5.204, 19.986], [4.857, 6.949, 21.573], [10.16, 5.197, 23.523], [4.857, 3.449, 21.574], [2.137, 3.45, 21.761], [10.16, 8.694, 23.525], [3.838, 10.397, 15.976], [0.09, 9.267, 13.112], [8.673, 5.563, 19.7], [8.502, 2.134, 19.121], [5.184, 6.848, 19.394], [0.706, 1.86, 16.091], [7.386, 6.952, 21.773], [7.545, 0.409, 18.948], [4.449, 8.834, 16.891], [8.464, 2.483, 15.233], [1.159, 8.455, 19.601], [8.812, 7.433, 17.729], [2.674, 3.61, 16.603], [5.932, 1.606, 19.951], [3.364, 2.461, 14.371], [8.846, 9.3, 14.714], [3.64, 5.424, 19.174], [2.628, 5.338, 14.31], [9.47, 2.106, 17.05], [3.914, 0.453, 14.055], [9.132, 4.079, 17.481], [3.786, 6.283, 12.491], [10.469, 7.492, 15.619], [7.24, 2.353, 15.019], [8.364, 0.313, 17.103], [9.367, 8.836, 13.558], [2.644, 5.824, 13.031], [1.448, 5.924, 12.352], [5.594, 10.222, 18.175], [2.005, 1.936, 17.708], [1.503, 3.229, 14.895], [1.314, 9.484, 18.637], [0.82, 5.967, 17.539]]}, "structure_after_r2SCAN": {"cell_angstrom": [10.5, 10.5, 29.0], "elements": "Si O Si Si Si O O O O Si O O Si O O O O O Si O O Si O O Si Si O Si O Si O O O O Si O O Si O Si O O O Si Si O Si Si Si O Si O O O Si O O O O O O O O Si O O O O O Si O O Hf O Hf O O O O O O Hf O O O Hf Hf O Hf O O Hf Hf Hf O O Hf O Hf O O Hf Hf Hf O Hf O O O Hf O O Hf Hf Hf O O O O O O Hf O O Hf O O O O O O O O O O Hf O O Hf Hf O O O O O O O O O Sc Sc O O O B O B B O O Sc Sc B O", "tags": "00001001110001000001110011011001110110111000011011000011100110111100100022121212221221212222211121112112212222112212212112211122222111111211111111111111111111111111", "positions_angstrom": [[8.664, 9.329, 6.41], [10.185, 8.838, 6.349], [7.684, 6.596, 6.263], [7.259, 2.282, 8.689], [5.968, 9.449, 11.526], [2.057, 10.131, 6.331], [5.978, 1.662, 7.895], [1.298, 1.05, 12.933], [5.73, 7.815, 11.744], [2.72, 2.353, 9.289], [9.453, 3.037, 5.416], [3.985, 9.291, 7.806], [4.941, 5.082, 6.436], [9.784, 9.984, 9.723], [10.035, 4.465, 7.666], [1.264, 8.725, 8.395], [8.048, 9.364, 7.93], [1.68, 3.224, 8.463], [7.469, 8.053, 8.73], [5.551, 10.279, 12.803], [3.726, 7.425, 10.001], [1.52, 9.888, 12.643], [6.226, 5.941, 5.92], [8.746, 0.332, 5.8], [5.219, 4.365, 9.384], [4.631, 6.746, 11.22], [8.416, 2.32, 7.574], [8.703, 0.324, 10.606], [4.052, 3.229, 9.642], [5.539, 1.998, 6.35], [4.389, 0.881, 6.079], [9.334, 5.648, 11.715], [0.028, 7.623, 10.521], [7.8, 1.408, 9.871], [3.386, 0.126, 7.121], [1.844, 1.956, 10.607], [0.627, 4.84, 10.12], [2.026, 5.938, 6.284], [7.563, 9.892, 11.272], [6.214, 6.131, 15.722], [6.696, 3.686, 9.269], [6.88, 1.986, 5.427], [7.811, 8.13, 5.662], [4.512, 8.522, 9.108], [0.859, 4.606, 8.58], [9.711, 1.262, 11.486], [0.665, 1.918, 11.706], [1.22, 8.806, 6.773], [0.286, 4.94, 11.676], [5.283, 5.388, 10.627], [9.922, 4.499, 6.036], [8.8, 5.603, 5.641], [1.813, 5.718, 7.885], [5.887, 7.891, 8.589], [9.133, 7.222, 11.274], [0.419, 3.424, 12.306], [7.746, 5.719, 15.434], [4.932, 5.23, 8.04], [3.539, 5.602, 5.818], [1.553, 9.673, 11.001], [6.111, 1.641, 14.924], [0.9, 5.006, 5.52], [5.055, 9.694, 10.174], [0.581, 9.0, 9.868], [7.986, 7.607, 10.2], [8.827, 7.937, 12.684], [4.967, 3.49, 6.126], [1.839, 7.519, 6.031], [2.856, 9.472, 13.36], [8.409, 1.913, 6.003], [7.998, 6.759, 7.878], [3.024, 1.074, 8.364], [6.561, 4.58, 21.914], [7.672, 2.83, 21.623], [4.674, 3.124, 15.604], [10.394, 9.828, 21.426], [4.199, 7.879, 19.027], [8.003, 1.081, 23.437], [2.497, 9.88, 18.787], [5.194, 1.077, 23.389], [10.393, 2.823, 21.421], [3.896, 9.827, 23.012], [0.854, 8.994, 17.436], [2.424, 9.826, 21.62], [7.674, 9.832, 21.624], [9.593, 8.469, 16.744], [1.309, 1.077, 21.902], [5.291, 4.921, 15.194], [1.311, 8.077, 21.905], [2.752, 8.078, 23.435], [2.752, 1.08, 23.428], [9.148, 2.827, 23.01], [1.311, 4.576, 21.903], [9.952, 3.242, 19.305], [9.068, 8.826, 18.994], [0.402, 4.256, 15.176], [6.562, 8.081, 21.912], [3.742, 1.479, 19.014], [2.209, 5.955, 18.834], [6.336, 4.526, 19.844], [5.145, 9.83, 21.429], [1.74, 5.812, 15.666], [8.86, 6.852, 19.666], [9.148, 9.83, 23.012], [8.005, 4.578, 23.439], [9.446, 5.156, 16.286], [10.446, 1.078, 23.382], [5.195, 4.579, 23.388], [2.423, 6.327, 21.621], [6.558, 1.08, 21.912], [5.969, 6.354, 17.359], [5.616, 7.598, 15.298], [3.897, 6.326, 23.013], [3.894, 2.827, 23.012], [4.5, -0.373, 19.416], [10.391, 6.326, 21.422], [5.195, 8.077, 23.385], [6.918, 7.632, 19.83], [2.752, 4.577, 23.434], [3.021, 6.852, 16.885], [0.772, 1.938, 18.416], [9.151, 6.328, 23.013], [8.005, 8.084, 23.439], [5.607, 2.881, 17.35], [5.079, 3.003, 19.187], [1.187, 4.563, 19.862], [5.144, 6.328, 21.428], [10.446, 4.575, 23.378], [5.144, 2.828, 21.43], [2.424, 2.829, 21.617], [10.447, 8.073, 23.381], [3.87, 9.97, 16.155], [0.236, 9.171, 13.259], [8.961, 4.923, 19.652], [8.803, 1.52, 19.106], [5.453, 6.283, 19.252], [0.943, 1.263, 15.864], [7.673, 6.331, 21.629], [7.8, -0.149, 18.796], [4.56, 8.286, 16.841], [8.597, 1.97, 15.075], [1.372, 7.833, 19.51], [9.04, 6.699, 17.653], [2.863, 3.071, 16.445], [6.187, 1.009, 19.81], [3.598, 2.003, 14.245], [9.038, 8.853, 14.87], [3.906, 4.849, 19.04], [2.753, 4.876, 14.113], [9.735, 1.568, 16.844], [4.24, 0.087, 14.187], [9.264, 3.502, 17.369], [3.729, 6.266, 12.461], [10.623, 6.894, 15.593], [7.372, 1.755, 14.979], [8.596, -0.145, 16.988], [9.522, 8.648, 13.632], [2.664, 5.612, 12.961], [1.41, 5.825, 12.419], [5.855, 9.618, 18.058], [2.277, 1.228, 17.439], [1.684, 2.649, 14.67], [1.56, 8.902, 18.595], [1.0, 5.298, 17.46]]}, "run_times": ["melt and quench of 2 cells with the learned potential PET-MAD, 64 runs (164 atoms): 2,344 to 6,112 s each on 4 vCPUs (AMD EPYC, Intel Xeon).", "r²SCAN relaxation, 128 runs (164 atoms): 100 to 1,274 s each on 16 vCPUs (AMD EPYC, Intel Xeon).", "HSE06 single point, 4 runs (164 atoms): 484 to 896 s each on 16 vCPUs (AMD EPYC, Intel Xeon)."]}